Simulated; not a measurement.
{"property": "XPS core-level shifts at a defect", "host": "bixbyite Sc₂O₃", "formula": "Sc2O3", "space_group": "Ia-3", "defect": "N on a site of O", "symbol": "N_O(-1)", "charge": -1, "series": ["Core-level shifts of the host's atoms around a guest on a site of O in bixbyite Sc₂O₃"], "method": "Every value is calculated by DFT, and not measured, in the plane-wave PAW program VASP 6.6.1. The cell has 160 sites, on a lattice from r²SCAN in our DFT code, with one mean-value k-point, a cutoff of 410 eV and the PAW files N, O and Sc_sv. The start is the lowest state of this charge in an earlier search of many sites, shapes and spins, in r²SCAN and HSE06. Its relaxation is in the meta-GGA r²SCAN, as a closed shell. That state's bonds, charges and core levels are used to choose at most three atoms, within 5.5 Å of the defect. On that structure, r²SCAN, the screened hybrid HSE06 and the GGA PBEsol give each one's binding energy as the difference of two total energies (ΔSCF), without and with a whole core hole. Its electron leaves the cell, the valence electrons relax, and the atoms and the other core electrons are held. The hole has no spin, and there is no spin–orbit coupling. Such an energy holds a constant of the PAW file, so only its shift is given, from a reference in the same supercell. Our own code aligns each cell with the perfect one by its far atoms' core levels, and takes out the potential of a charged defect's images, as Kumagai and Oba's point charges (Phys. Rev. B 89, 195205) in the crystal's calculated static permittivity. Bader charges are from critic2, with the smooth valence density summed in the whole density's basins, so they can differ from all-electron ones. The warm-ups start from neutral atoms' density, which in a charged cell draws a harmless warning from VASP's mixer (BRMIX).", "definitions": "A positive shift is to a higher binding energy. It's that between two peaks of one sample, with one Fermi level, in the limit of few defects. A defect that moves the Fermi level also moves all the peaks together, which isn't counted. A charged defect's own potential is counted, with no screening by free carriers or by a nearby defect of the other sign. The initial-state part is from the Kohn–Sham core level in the ground state, and the screening part is the rest, which is negative where the electrons screen the hole better than at the reference. The final state is the one that an SCF with a closed shell reached, and there are no satellites, widths or intensities. Few atoms lie beside a dilute defect, so a shift doesn't show that its peak could be seen. A small v is a vacancy.", "lab_check": "This method missed its lab check, whose mark was a mean miss of 25%. On 36 shifts of a host's atom with one or two known bonds changed, r²SCAN's mean miss was 0.63 eV, or 56% of the measured shifts' mean size (59% in HSE06 and 52% in PBEsol). Of the 34 that were measured at 0.3 eV or more, it gave 33 the right sign and 1 almost no shift, but it gave the smaller shift of Si–H in silicon the wrong sign. All are lines of O, C, Si, Ge or As, so no metal's line was checked, and none was measured at a lone defect in a bulk crystal. They are of the same bond at a surface, at an interface or in a film, where its strain, screening and charge differ. Our shift was too large in 13 of the 14 where our defect was charged (mostly O–H), and too small in 15 of the 22 where it was neutral. On 6 shifts between two forms of a guest, mostly in heavily doped or implanted samples, r²SCAN's mean miss was 2.55 eV (89%), with every sign right. Most of that miss is from two shifts in SiO₂ between forms of opposite charge, which it made about 2.5 times too large.", "known_error": "In our tests in r²SCAN, a cell about twice as large moved 35 shifts at 16 charged defects by a mean 0.02 eV (1.5% of their mean size) and at most 0.08, and 12 shifts at 6 neutral ones by a mean 0.04 eV (6%) and at most 0.15, at a deep defect in silicon. A cutoff of 600 eV with harder PAW files for the light elements moved 20 shifts by a mean 0.01 eV (0.7%). Like atoms' core levels in the perfect cells differ by up to 0.04 eV, and mostly by under 0.01, so a shift of under 0.1 eV means little. Searching 61 defects again, with three times the random moves, found a lower state at 7 of their 183 stable charges (4%).", "notes": ["N's own line isn't given, as this defect is the reference for N's other forms in this crystal."], "lines": [{"line": "Sc 2p", "atom": "Sc4", "which": "the Sc whose bonds the defect changes most, or one of several such, which is on or near a site of its own, 2.1 Å from the nearest part of the defect", "neighbours_in_r²SCAN": "1 N at 2.07 Å and 5 O at 2.10 to 2.20 Å", "Bader_charge_in_r²SCAN_e": 2.01, "against": "the line of Sc on the same kind of site in the perfect crystal", "shift_eV": {"r²SCAN": -1.01, "HSE06": -1.1, "PBEsol": -0.94}, "shift_from_the_mean_line_of_all_its_sites_eV": {"r²SCAN": -1.03, "HSE06": -1.13, "PBEsol": -0.96}, "agreement_between_methods": "The three methods agree on the sign. They span 0.16 eV, or 16% of their mean size.", "parts_in_r²SCAN_eV": {"initial_state": -0.77, "screening": -0.24}, "alignment_and_images_included_in_r²SCAN_eV": -0.2, "reference_sites_in_r²SCAN": [{"share": 0.25, "neighbours": "6 O at 2.12 Å", "Bader_charge_e": 2.08, "shift_from_the_mean_eV": 0.07}, {"is_this_atom's": true, "share": 0.75, "neighbours": "6 O at 2.08 to 2.16 Å", "Bader_charge_e": 2.07, "shift_from_the_mean_eV": -0.02}]}, {"line": "O 1s", "atom": "O9", "which": "of the O at and around the defect, the one with the largest initial-state shift, which is on or near a site of its own, 2.8 Å from the nearest part of the defect", "neighbours_in_r²SCAN": "4 Sc at 2.06 to 2.17 Å", "Bader_charge_in_r²SCAN_e": -1.38, "against": "the line of O in the perfect crystal", "shift_eV": {"r²SCAN": -0.34, "HSE06": -0.37, "PBEsol": -0.32}, "agreement_between_methods": "The three methods agree on the sign. They span 0.05 eV, or 15% of their mean size.", "parts_in_r²SCAN_eV": {"initial_state": -0.32, "screening": -0.02}, "alignment_and_images_included_in_r²SCAN_eV": -0.2, "reference_sites_in_r²SCAN": [{"neighbours": "4 Sc at 2.08 to 2.16 Å", "Bader_charge_e": -1.38}]}], "structure_in_r²SCAN": {"shape": "One N lies on a 4-fold site of O, with 4 Sc at 2.04 to 2.11 Å.", "largest_force_eV_per_Å": 0.02, "triplet_above_the_closed_shell_at_this_structure_and_k_point_eV": 3.87, "nearest_and_most_shifted_atoms": {"columns": "atom, x, y and z (Å from the defect's middle), Bader charge (e), and initial-state shift (eV; O 1s and Sc 2p) from its own site in the perfect crystal, or for one of the defect's own atoms from its reference", "rows": ["N1 0.000 0.000 0.000 -1.72 –", "Sc2 -1.499 0.919 -1.027 +2.02 -0.75", "Sc3 1.250 0.915 1.361 +2.02 -0.76", "Sc4 1.261 -1.482 -0.699 +2.01 -0.77", "Sc5 -1.141 -1.139 1.365 +2.02 -0.67", "O6 -0.113 -2.728 0.480 -1.38 -0.32", "O7 2.726 -0.347 0.464 -1.38 -0.31", "O8 0.352 -0.447 2.729 -1.38 -0.32", "O9 -2.750 -0.444 0.116 -1.38 -0.32", "O10 -0.010 1.916 -2.154 -1.38 -0.32", "O11 2.239 -0.447 -2.239 -1.38 -0.27", "O12 -2.256 2.249 0.478 -1.38 -0.27", "O13 2.242 2.353 0.110 -1.38 -0.28", "O14 -0.112 2.245 2.362 -1.38 -0.27", "O15 0.343 -2.593 -2.228 -1.38 -0.26", "O16 -2.254 -0.353 -2.587 -1.39 -0.26", "O17 2.589 1.901 2.816 -1.39 -0.32"]}, "primitive_cell_Å": ["4.9169 4.9169 4.9169", "4.9169 -4.9169 -4.9169", "-4.9169 4.9169 -4.9169"], "supercell_matrix": [[1, 2, 1], [-2, -1, -1], [-1, 0, 1]], "nearest_image_Å": 13.9}, "run_times": ["r²SCAN relaxation in VASP, with core levels and a triplet's single point (160 atoms): 789 s on 16 vCPUs (AMD EPYC).", "r²SCAN relaxation of the perfect cell in VASP, with core levels (160 atoms): 527 s on 16 vCPUs (AMD EPYC).", "r²SCAN single point in VASP, and its Bader charges in critic2, 2 runs (160 atoms): 238 s each on 16 vCPUs (AMD EPYC, Intel Xeon).", "r²SCAN single points without a core hole and with each, in VASP, from a semilocal warm-up, 3 runs (160 atoms): 602 to 1,515 s each on 16 vCPUs (AMD EPYC, Intel Xeon).", "HSE06 single point without a core hole, in VASP, from a semilocal warm-up, 2 runs (160 atoms): 1,832 to 2,474 s each on 16 vCPUs (AMD EPYC, Intel Xeon).", "HSE06 single point with a core hole, in VASP, from a semilocal warm-up, 5 runs (160 atoms): 1,681 to 2,953 s each on 16 vCPUs (AMD EPYC, Intel Xeon).", "PBEsol single points without a core hole and with each, in VASP, from a semilocal warm-up, 3 runs (160 atoms): 610 to 1,525 s each on 16 vCPUs (AMD EPYC).", "PBEsol single point without a core hole, in VASP, from a semilocal warm-up (160 atoms): 157 s on 16 vCPUs (AMD EPYC)."]}